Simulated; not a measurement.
{"formula": "Nb2NiPt9", "space_group": "P4/mmm", "property": "Bader charges", "method": {"name": "r²SCAN, with Bader's analysis of the density", "program": "our DFT code", "known_error": "In our tests on over 100 crystals, our DFT code's and VASP's mean charges of an element differed by 0.01 e in the median, and by about 0.3 e at most, in perchlorates, where our DFT code's match a calculation with all the electrons."}, "notes": ["Sites are numbered by element in the order of the structure's list, and are given only where an element's atoms differ by 0.05 e or more.", "A Bader charge is not an oxidation state: in a salt it's usually smaller, and in an alloy it also counts how the atoms share the space.", "Our own script averages the atoms' charges, and gives any maximum of the density on a bond between two like atoms of a non-metal or metalloid to those atoms.", "Electrons between the atoms, as in an electride, count as an atom's unless the density has a maximum there.", "The values leave out spin–orbit coupling.", "The remaining notes are on the crystal's structure and ground state.", "r²SCAN can give a metal moments that are too large, or that the real one lacks, and can choose the wrong order."], "structure": {"cell": {"a": 3.948, "c": 11.748}, "sites": [["Nb", "2g", 0, 0, 0.3228], ["Ni", "1a", 0, 0, 0], ["Pt", "1c", 0.5, 0.5, 0], ["Pt", "2e", 0, 0.5, 0.5], ["Pt", "2h", 0.5, 0.5, 0.3342], ["Pt", "4i", 0, 0.5, 0.1663]], "relaxed_in": "r²SCAN", "starting_structure": "a calculated one from the Alexandria database"}, "values": {"mean_charges_e": {"Nb": 1.74, "Ni": 0.51, "Pt": -0.44}, "charges_of_unlike_sites_e": {"Pt1": -0.29, "Pt2": -0.52, "Pt3": -0.54, "Pt4": -0.4}, "mean_basin_volumes_Å3": {"Nb": 11.4, "Ni": 10.6, "Pt": 16.6}}, "ground_state": {"method": "r²SCAN", "program": "our DFT code", "energy_above_hull_meV_per_atom": 12, "magnetic_order": "antiferromagnetic"}, "run_times": {"this_property": ["Our DFT code, r²SCAN single point with Bader charges (24 atoms, 270 k-points, spin-polarised): 68 s on 16 vCPUs (AMD EPYC)."]}}